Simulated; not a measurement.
{"formula": "ZnSe", "space_group": "P6_3mc", "property": "spin–orbit splittings at the band edges", "method": {"name": "r²SCAN with spin–orbit coupling", "program": "dft", "known_error": "In our tests on 11 semiconductors with no atom heavier than tellurium, r²SCAN's split-off energies were typically 5% under the measured ones (in Carrier and Wei, arXiv:cond-mat/0403409), while its gaps are usually too narrow, and its spin splittings have had only one test against measurement (Sakano et al., arXiv:1205.3005)."}, "notes": ["The bands, and so the gap, were made self-consistent with spin–orbit coupling, with no atom moved.", "The remaining notes are on the crystal's structure and ground state.", "A crystal with this formula and space group has been made, but this one began from another, predicted structure, and needn't have the same arrangement of atoms.", "The gap in r²SCAN is typically 20 to 30% too narrow, by our tests."], "structure": {"cell": {"a": 4.004, "c": 13.112}, "sites": [["Zn", "2a", 0, 0, 0], ["Zn", "2b", "1/3", "2/3", 0.2498], ["Se", "2a", 0, 0, 0.187], ["Se", "2b", "1/3", "2/3", 0.4374]], "relaxed_in": "r²SCAN", "starting_structure": "a calculated one from the Alexandria database"}, "values": {"r²SCAN_gap_without_the_coupling_eV": 1.89, "r²SCAN_gap_with_the_coupling_eV": 1.77, "valence_top_at": "Γ", "conduction_bottom_at": "Γ", "valence_split_off_energy_eV": 0.37, "valence_spin_splitting_meV": 0, "valence_spin_splitting_coefficient_α_eV_Å": "under 0.05", "conduction_spin_splitting_meV": 0, "conduction_spin_splitting_coefficient_α_eV_Å": "under 0.05"}, "measured": ["Measured on ZnSe (F-43m): band gap 2.7 eV (bulk).", "Measured on ZnSe (zincblende, F-43m): band gap 2.7 eV (298 K).", "Measured on ZnSe (F-43m): band gap 2.67 eV (300 K, direct)."], "ground_state": {"method": "r²SCAN", "program": "dft", "energy_above_hull_meV_per_atom": 0, "magnetic_order": "none"}, "notes_on_the_results": {"notes": ["Without the coupling, the valence edge at Γ has three levels within 45 meV. With it, the second pair of levels there lies 29 meV lower than the first, and the third 389 meV lower. That fits one threefold level which the crystal field has split, with a split-off energy of 373 meV, though the levels' orbitals weren't examined.", "Without the coupling, the conduction edge isn't a threefold level that lies clear of the other bands, so it gets no split-off energy.", "Spins at the valence edge: the band's two branches lie within 1 meV of each other. Near Γ they have no splitting that is linear in k, or one with a coefficient under 0.05 eV Å.", "Spins at the conduction edge: the band's two branches lie within 1 meV of each other. Near Γ they have no splitting that is linear in k, or one with a coefficient under 0.05 eV Å. The fit gives about 0.018, which is too small to be resolved here."]}, "run_times": {"this_property": ["r²SCAN+SOC single point with band energies (8 atoms, 72 k-points, with a search for the band edges over many further k-points): 22 s on 16 vCPUs (AMD EPYC)."]}}